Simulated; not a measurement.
{"formula": "ZnSnSbAs", "space_group": "Cc", "property": "point defect", "of": {"defect": "Zn vacancy"}, "method": {"name": "DD-RSH-CAM supercell at one k-point, with the atoms held where r²SCAN+rVV10 left them after a search in PBEsol, and corrected for its size", "program": "Our DFT code for the hybrid's energies, with VASP 6.6.1 for the search and the defect's orbitals, our DFT code for the band gap and the permittivities, our DFT code for the step to the valence-band top, and pydefect 0.10.1 for the correction", "known_error": "This sort of defect wasn't checked systematically, but donors' levels deeper than 0.1 eV were 0.4 eV from measured ones on average, and anion vacancies' 0.2 eV. Any check of this hybrid's levels against measurement, here or in the notes, used r²SCAN's step from the supercell's highest filled level to the valence-band top. None was repeated with the hybrid's own step, which is used here. That step is calculated in our DFT code. Those checks against measurement, and any on this hybrid's levels in the notes, took its energies from VASP, and weren't repeated with our DFT code's, which are used here."}, "notes": ["Those differ slightly, which adds to the error of any difference between the runs, and can by itself fail a check.", "At a charge of 0 or above, the vacancy's holes can bond the anions around it in many ways. So further starting structures brought those anions together, or moved one towards the empty site. The most promising new structures, if any, were also relaxed in r²SCAN+rVV10, and count where it finds them clearly lower. A still lower one isn't ruled out.", "Only the nearest neighbours are listed, so longer bonds may be left out.", "The remaining notes are on the crystal's structure and ground state.", "The ground state's two gaps alone don't show whether spin–orbit coupling has inverted the bands.", "With spin–orbit coupling a gap in r²SCAN+rVV10 is usually too narrow, unless the bands are inverted, so it needn't be nearer the real one than the gap without."], "caution": "Some of these results are doubtful; see the notes after them.", "values": {"host_band_gap_eV": 0.59, "stable_charges": [0, -2], "further_charges_may_be_stable": true, "transition_levels": [{"charges": "0/-2", "above_valence_band_eV": 0.11, "below_conduction_band_eV": 0.47}]}, "structure": {"cell": {"a": 8.575, "b": 8.574, "c": 7.418, "beta": 125.18}, "sites": [["Zn", "4a", 0, 0.1393, 0], ["Sn", "4a", 0.025, 0.3851, 0.5], ["Sb", "4a", 0.1249, 0.1114, 0.7507], ["As", "4a", 0.1498, 0.3632, 0.2494]], "relaxed_in": "r²SCAN+rVV10", "starting_structure": "a calculated one from the Open Quantum Materials Database"}, "ground_state": {"method": "r²SCAN+rVV10", "program": "our DFT code", "energy_above_hull_meV_per_atom": 12, "magnetic_order": "none"}, "notes_on_the_results": {"notes": ["Charges from +2 to −2 were calculated, in a supercell of 48 atoms whose images lie 11.3 Å apart. There, at one mean-value k-point, away from Γ, VASP relaxed 30 defect structures with PBEsol, and then, with r²SCAN+rVV10, the best at each charge that the defect held. A relaxation stops, often at its first step in the second functional, once it is predicted to gain under 4 meV more in the first or 8 meV in the second, and that gain is counted. One that runs out of steps may have up to 50 meV left. The size correction (after Kumagai and Oba) uses a static permittivity of 14.4 to 17.0 by axis, from our DFT code's perturbation theory with r²SCAN. That functional gives this crystal a direct gap of only 0.19 eV, so the permittivity is a rough one, from a coarse k-mesh that avoids the points of high symmetry.", "VASP then ran DD-RSH-CAM on four of the defect's structures and on the perfect cell, with the atoms held. Those are the states that were stable in r²SCAN or might become so, and the hybrid hasn't tested any other charge. The valence-band top is the perfect cell's highest level, moved by DD-RSH-CAM's own step from its k-point to the true top, and the gap of 0.6 eV is DD-RSH-CAM's by our DFT code. These values leave out spin–orbit coupling, which narrows the ground state's gap by 0.11 eV. The step from the perfect cell's highest filled level to the valence-band top is 0.62 eV, by two DD-RSH-CAM runs in our DFT code on r²SCAN+rVV10's structures: the perfect supercell at its one k-point, and the crystal's own cell on a k-mesh. Having only one k-point shifts that level, usually downwards through the exact exchange, and counting the step from it cancels that error. DD-RSH-CAM's share of exact exchange falls from 100% at short range to 6% at long range, which is the inverse of the crystal's electronic permittivity, and is half way between at 0.4 Å. Our DFT code then ran each of VASP's DD-RSH-CAM supercells again, with its own PAW files, starting from VASP's spins, and sought no other spin. The hybrid's energies and forces, the potentials for its size corrections and the perfect cell's levels are all our DFT code's. VASP's runs give only the shapes and heights of the defect's orbitals, which decide whether a state counts, and the atoms' shares of the spin.", "A hybrid can put a charge's structures and spins in another order than r²SCAN+rVV10 does, and tends to favour bonds between anions. So any other one that r²SCAN+rVV10 had relaxed was to be repeated too, if by r²SCAN+rVV10's differences of energy it would come within 0.2 eV of being stable in DD-RSH-CAM, within 0.5 eV at a charge that DD-RSH-CAM hadn't yet run, or within 0.8 eV where it has more such bonds than r²SCAN+rVV10's choice. None came so near.", "As the Fermi level rises through the gap, the defect's charge goes from 0 to −2. (0/−2) lies 0.11 eV above the valence-band top and 0.47 eV below the conduction-band bottom. It takes more than one electron at once, but there the charge −1 lies 0.05 eV higher by a hydrogen-like estimate, so near that a negative U isn't shown.", "Counting from the valence-band top, the study from r²SCAN+rVV10's energies, in HSE06's gap of 0.5 eV, has (0/−2) at 0.08 eV. That puts (0/−2) 0.43 eV below HSE06's conduction-band bottom.", "At a charge of −2, its 2 nearest As (at first 2.46 Å away) move about 0.2 Å inwards, and its 2 nearest Sb (at first 2.63 Å away) move about 0.4 Å inwards. At a charge of 0, one Sb atom nearby moves 1.9 Å towards the site, and then has 2 As at 2.73 to 2.80 Å and 1 Sb at 2.93 Å.", "Separate calculations, on this crystal or similar ones, suggest that, at a charge of +2, the vacancy may have a lower structure than this search found, in which an atom of another element has left its own site for the empty one. So the values that this is estimated to change most aren't given, and others may be off by some tenths of an eV. The other values and notes are for the structures that were found, which may persist behind a barrier that wasn't calculated.", "The remaining notes are on the crystal's structure and ground state.", "In r²SCAN+rVV10, a gap as narrow as this crystal's is often half the real one, or less."]}, "run_times": {"this_property": ["Our DFT code, r²SCAN DFPT permittivity and Born charges with their ground state (8 atoms, 180 k-points, 891-point k-mesh for the density and further k-points of its own for the field's response): 3.6 min on 16 vCPUs (AMD EPYC).", "Our DFT code, RPA@r²SCAN dielectric matrix at one q-point with its ground state (8 atoms, 4 k-points, 930 empty bands, 150 eV screening cutoff): 33 s on 16 vCPUs (AMD EPYC).", "Our DFT code, DD-RSH-CAM single point (8 atoms, 75 k-points): 2.1 min on 16 vCPUs (AMD EPYC).", "Our DFT code, DD-RSH-CAM's screened stand-in single point with band energies, 2 runs (8 atoms, 75 k-points): 2.6 min (bands at 3 k-points) and 3.6 min (bands at 5 k-points) on 16 vCPUs (AMD EPYC).", "Our DFT code, r²SCAN single point, 2 runs (8 atoms): 11 s (45 k-points) and 29 s (180 k-points) on 4 vCPUs (AMD EPYC).", "Our DFT code, r²SCAN single point with band energies (8 atoms, 5×5×5 k-mesh, bands at 194 k-points): 17 s on 16 vCPUs (AMD EPYC).", "Our DFT code, r²SCAN single point with band energies, 2 runs (8 atoms, 5×5×5 k-mesh): 19 s (bands at 5 k-points) and 26 s (bands at 20 k-points) on 4 vCPUs (AMD EPYC).", "Our DFT code, HSE06 single point with band energies, 2 runs (8 atoms, 75 k-points): 2.2 min (bands at 3 k-points) and 3.0 min (bands at 5 k-points) on 16 vCPUs (AMD EPYC).", "Our DFT code, r²SCAN single point with band energies (8 atoms, 75 k-points, bands at 4 k-points): 13 s on 4 vCPUs (AMD EPYC).", "Our DFT code, r²SCAN DFPT permittivity and Born charges with their ground state (8 atoms, 36 k-points): 1.9 min on 16 vCPUs (AMD EPYC).", "Our DFT code, r²SCAN DFPT Γ-point phonons with their ground state (8 atoms, 36 k-points): 28 s on 16 vCPUs (AMD EPYC).", "pydefect, finite-size charge corrections, 27 runs: 1 to 3 s each on 4 vCPUs, summing to 58 s.", "Our DFT code, DD-RSH-CAM single point of the perfect supercell for the step to the valence-band top (48 atoms, 1 k-point): 20 s on 16 vCPUs (Intel Xeon).", "Our DFT code, DD-RSH-CAM single point with band edges for the step to the valence-band top (8 atoms, 100 k-points): 21 s on 16 vCPUs (Intel Xeon).", "Our DFT code, DD-RSH-CAM single point of a supercell, 5 runs (1 k-point): from 2.8 min to 10 min (both of those: 47 atoms, spin-polarised) on 4 vCPUs (Intel Xeon), summing to 26 min.", "Its runs, timed or not, include those on the perfect crystal, and the semilocal search for the defect's structures."]}}